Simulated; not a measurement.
{"formula": "GeAs2", "space_group": "Pbam", "property": "band gap", "method": {"name": "HSE06, without phonons or spin–orbit coupling, but for the values that name the coupling", "program": "dft", "known_error": "In our tests on 150 semiconductors to which it gave 1 to 4 eV, HSE06 missed the measured gap by 0.3 eV on average, and was up to about 1 eV too narrow in ionic ones."}, "notes": ["Coordinates of k are in the reciprocal axes of the conventional cell."], "structure": {"cell": {"a": 10.318, "b": 14.992, "c": 3.724}, "sites": [["Ge", "4g", 0.0835, 0.141, 0], ["Ge", "4h", 0.1993, 0.7672, 0.5], ["As", "4g", 0.1528, 0.2957, 0], ["As", "4g", 0.226, 0.5423, 0], ["As", "4h", 0.0576, 0.8985, 0.5], ["As", "4h", 0.1029, 0.6132, 0.5]], "relaxed_in": "r²SCAN+rVV10", "starting_structure": "a calculated one from the Materials Project"}, "values": {"band_gap_eV": 1.26, "gap_type": "indirect", "valence_top_at": "Γ", "conduction_bottom_at": "zone-boundary point k = (0.5, 0, 0)", "least_direct_gap_eV": 1.33, "least_direct_gap_at": "zone-boundary point k = (0.5, 0, 0)", "band_gap_with_spin_orbit_eV": 1.25}, "measured": ["Measured: band gap 1.06 eV (orthorhombic GeAs2 type).", "Measured: band gap 1.06 eV."], "ground_state": {"method": "r²SCAN+rVV10", "program": "dft", "energy_above_hull_meV_per_atom": 0, "band_gap_eV": 0.94, "magnetic_order": "none"}, "notes_on_the_results": {"notes": ["The gap with spin–orbit coupling is HSE06's, less the 0.01 eV that the coupling takes from the gap in r²SCAN on this structure."]}, "run_times": {"this_property": ["HSE06 single point with band energies (24 atoms, 32 k-points, bands at 6 k-points): 76 s on 32 vCPUs (AMD EPYC).", "r²SCAN single point (24 atoms, 20 k-points): 20 s on 4 vCPUs (AMD EPYC).", "r²SCAN single point (24 atoms, 72 k-points): 12 s on 16 vCPUs (AMD EPYC).", "r²SCAN single point with band energies, 2 runs (24 atoms, 20 k-points): 14 s (bands at 15 k-points) and 22 s (bands at 43 k-points) on 16 vCPUs (AMD EPYC).", "r²SCAN single point with band energies, 2 runs (24 atoms, 20 k-points, bands at 7 k-points): 23 to 24 s each on 4 vCPUs (AMD EPYC).", "r²SCAN+SOC single point with band energies (24 atoms, 20 k-points, with a search for the band edges over many further k-points): 32 s on 16 vCPUs (AMD EPYC).", "Together these used 66 vCPU-minutes.", "Of these, the runs added for a study of the band edges with spin–orbit coupling (methods run: r²SCAN, r²SCAN+SOC) used 26 vCPU-minutes.", "A calculation may also rest on runs that weren't added for it."]}}